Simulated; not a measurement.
{"formula": "Cs2MnHfSe4", "space_group": "Fddd", "property": "relaxed structure and formation energy", "method": {"name": "r²SCAN+rVV10", "program": "dft"}, "notes": ["A learned potential took the relaxation's first steps, and DFT finished it. No distortion of lower symmetry was looked for, except any that an order of spins or orbitals brings, so the crystal may be unstable against one.", "The values with spin–orbit coupling rest on a further run, with no atom moved and the spins started along c. All the others leave it out.", "The hull is built from a list of measured and predicted phases of these elements, in the same method. Most of those were relaxed by a learned potential and then loosely by DFT, which in a few left the potential's cell as it was.", "In our tests the cohesive energies of 22 transition metals missed by 0.4 eV per atom on average, and a compound carries its elements' errors in proportion.", "Our list of phases has no other structure of this formula, so none was compared.", "Its gap is called direct or indirect in the zone of the magnetic cell, which is twice as large as the crystal's primitive cell and folds its bands.", "Without a U, the gap in r²SCAN+rVV10 of a compound with moments on an open d shell can be several times too narrow.", "r²SCAN+rVV10 can choose the wrong magnetic order, or give one to a crystal that really has none."], "structure": {"origin_choice": 2, "cell": {"a": 6.253, "b": 14.281, "c": 25.523}, "sites": [["Cs", "16g", 0.125, 0.125, 0.447], ["Mn", "8a", 0.125, 0.125, 0.125], ["Hf", "8b", 0.125, 0.125, 0.625], ["Se", "32h", 0.1204, 0.2761, 0.9293]], "relaxed_in": "r²SCAN+rVV10", "before_relaxation": {"source": "a calculated one from the Alexandria database", "space_group": "Fddd", "origin_choice": 2, "cell": {"a": 6.278, "b": 14.929, "c": 26.312}, "sites": [["Cs", "16g", 0.125, 0.125, 0.447], ["Mn", "8a", 0.125, 0.125, 0.125], ["Hf", "8b", 0.125, 0.125, 0.625], ["Se", "32h", 0.1222, 0.2795, 0.9277]]}}, "values": {"formation_energy_eV_per_atom": -1.413, "energy_above_hull_meV_per_atom": 54, "cohesive_energy_eV_per_atom": 4.23, "band_gap_eV": 1.78, "gap_is_direct": false, "least_direct_gap_eV": 2.15, "density_g_per_cm3": 4.75, "volume_Å3_per_atom": 35.61, "magnetic_order": "antiferromagnetic", "kind_of_order_is_decided_in_this_method": true, "net_moment_μB_per_formula_unit": 0.0, "formation_energy_with_spin_orbit_eV_per_atom": -1.413, "band_gap_with_spin_orbit_eV": 1.77, "dimensions_of_bonding": 3, "is_polar": false, "nearest_neighbours_Å": {"Hf–Se": 2.5, "Mn–Se": 2.54, "Cs–Se": 3.78}, "neighbours": {"Cs": "8 Se at 3.78 to 3.88 Å", "Mn": "4 Se at 2.54 Å and 2 Hf at 3.13 Å [MnSe₄ tetrahedron, angles 102 to 114°]", "Hf": "4 Se at 2.50 Å and 2 Mn at 3.13 Å [HfSe₄ tetrahedron, angles 104 to 113°]", "Se": "1 Hf at 2.50 Å, 1 Mn at 2.54 Å (Hf–Se–Mn 77°) and 4 Cs at 3.78 to 3.88 Å"}, "lowest_mixture_of_other_formulas": [{"formula": "Cs2HfSe3", "space_group": "Cmcm", "share_of_atoms": 0.5, "formation_energy_eV_per_atom": -1.623, "structure_is_by_analogy": true}, {"formula": "Cs2Mn3Se4", "space_group": "Ibam", "share_of_atoms": 0.375, "formation_energy_eV_per_atom": -1.233, "structure_is_from": "the Materials Project"}, {"formula": "HfSe2", "space_group": "P-3m1", "share_of_atoms": 0.125, "formation_energy_eV_per_atom": -1.545, "structure_is_from": "the Materials Project"}], "energy_above_that_mixture_meV_per_atom": 54}, "notes_on_the_results": {"notes": ["Through its 4 Se, Mn shares edges with 2 Hf. Through its 4 Se, Hf shares edges with 2 Mn. That count leaves out Cs.", "The formation energy is relative to bcc Cs, antiferromagnetic δ-Mn (lower in r²SCAN+rVV10 than its usual form), hcp Hf and trigonal Se."], "on_the_method": {"known_error": "On compounds with a large volume per atom in our tests, it missed measured formation enthalpies by 0.06 eV per atom and volumes by 1.7% on average. Its competing phases and elements may have used any of our builds. Put on one zero, their energies agreed within 0.13 meV per atom in nine of ten, but about one magnetic run in fifty ended in another state."}}, "run_times": {"relaxation_and_ground_state": ["The learned potential PET-OMat, first guess at the structure, which DFT may not use (16 atoms): 11 s on 4 vCPUs (AMD EPYC).", "r²SCAN+rVV10 single point, 4 runs (16 atoms, spin-polarised): from 33 s to 46 s (both of those: 20 k-points, light settings) on 4 vCPUs (Intel Xeon), summing to 2.7 min.", "r²SCAN+rVV10 single point, 3 runs (32 atoms, spin-polarised, light settings): from 14 s (10 k-points) to 44 s (12 k-points) on 16 vCPUs (Intel Xeon), summing to 85 s.", "r²SCAN+rVV10 relaxation, 3 runs (spin-polarised): from 12 s (16 atoms, 80 k-points, 2 steps) to 41 s (32 atoms, 40 k-points, 2 steps) on 16 vCPUs, summing to 83 s.", "r²SCAN+rVV10 single point with band energies, 4 runs (32 atoms, spin-polarised): from 17 s (10 k-points, bands at 11 k-points) to 2.4 min (40 k-points, bands at 61 k-points) on 16 vCPUs, summing to 6.6 min.", "r²SCAN+rVV10+SOC single point with band energies (32 atoms, 10 k-points, bands at 11 k-points): 66 s on 16 vCPUs (AMD EPYC).", "Together these used 3.0 vCPU-hours."]}}